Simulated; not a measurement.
{"series": "Ions by the loss of tBu from Te(tBu)X, in the gas", "what_changes": "the ligand X", "about": "These values are gathered from the members' own records, and the series may have further members that aren't given here. A pair of members is compared in the methods that have both. The methods disagree on it if two put it in opposite orders, each by more than any stated margin, and it's otherwise too close to tell if one is within that margin. Signs are counted likewise. A percentage is null where the mean size is within the margin. Agreement between methods doesn't show that they're right.", "quantities": [{"quantity": "the threshold at 0 K of dissociative attachment, with the electron on what is lost, in eV", "methods_and_checks": ["A threshold is the least energy that an electron has to bring for the parts at rest, with no barrier or resonance calculated, and a negative one means that the step gives out energy. Single points in PySCF, in a triple-zeta basis with diffuse functions (quadruple zeta for CCSD(T)), on ωB97X-D3(BJ) structures, with a shared spin–orbit shift and, unless the value is vertical, zero-point energy. A member may never have been made. Each ion has the lowest form that any start reached. Other isomers weren't searched for, and may lie lower. Thresholds of attachment aren't checked against measurements."], "members": [{"member": "e⁻ + TeH(tBu) → TeH + tBu⁻ (X = H)", "ωB97M-V": 2.09, "PBE0-D3(BJ)": 2.14, "r²SCAN-D4": 1.97, "B2GP-PLYP-D3(BJ)": 2.13, "CCSD(T)": 2.05}, {"member": "e⁻ + Te(tBu)2 → Te(tBu) + tBu⁻ (X = tBu, tert-butyl)", "ωB97M-V": 2.03, "PBE0-D3(BJ)": 2.06, "r²SCAN-D4": 1.88, "B2GP-PLYP-D3(BJ)": 2.07, "CCSD(T)": 2.01}, {"member": "e⁻ + Te(tBu)F → TeF + tBu⁻ (X = F)", "ωB97M-V": 2.23, "PBE0-D3(BJ)": 2.28, "r²SCAN-D4": 2.12, "B2GP-PLYP-D3(BJ)": 2.26, "CCSD(T)": 2.18}, {"member": "e⁻ + Te(tBu)Cl → TeCl + tBu⁻ (X = Cl)", "ωB97M-V": 2.19, "PBE0-D3(BJ)": 2.23, "r²SCAN-D4": 2.05, "B2GP-PLYP-D3(BJ)": 2.24, "CCSD(T)": 2.15}], "agreement": {"margin": 0.05, "all methods": {"on_each_member's_sign": {"agree": 4, "disagree": 0}, "on_each_pair's_order": {"agree": 4, "disagree": 0, "too_close_to_tell": 2}}, "PBE0-D3(BJ) against ωB97M-V": {"on_each_member's_sign": {"agree": 4, "disagree": 0}, "on_each_pair's_order": {"agree": 5, "disagree": 0, "too_close_to_tell": 1}, "mean_difference": 0.0425, "mean_absolute_difference_as_percent_of_the_mean_size": 2.0, "mean_absolute_difference_in_changes_between_members_as_percent_of_their_mean_size": 10.0}, "r²SCAN-D4 against ωB97M-V": {"on_each_member's_sign": {"agree": 4, "disagree": 0}, "on_each_pair's_order": {"agree": 5, "disagree": 0, "too_close_to_tell": 1}, "mean_difference": -0.13, "mean_absolute_difference_as_percent_of_the_mean_size": 6.1, "mean_absolute_difference_in_changes_between_members_as_percent_of_their_mean_size": 20.0}, "B2GP-PLYP-D3(BJ) against ωB97M-V": {"on_each_member's_sign": {"agree": 4, "disagree": 0}, "on_each_pair's_order": {"agree": 5, "disagree": 0, "too_close_to_tell": 1}, "mean_difference": 0.04, "mean_absolute_difference_as_percent_of_the_mean_size": 1.9, "mean_absolute_difference_in_changes_between_members_as_percent_of_their_mean_size": 8.6}, "CCSD(T) against ωB97M-V": {"on_each_member's_sign": {"agree": 4, "disagree": 0}, "on_each_pair's_order": {"agree": 4, "disagree": 0, "too_close_to_tell": 2}, "mean_difference": -0.0375, "mean_absolute_difference_as_percent_of_the_mean_size": 1.8, "mean_absolute_difference_in_changes_between_members_as_percent_of_their_mean_size": 12.9}}}, {"quantity": "the threshold at 0 K of dissociative ionisation, in eV", "methods_and_checks": ["A threshold is the least energy that an electron has to bring for the parts at rest, with no barrier or resonance calculated, and a negative one means that the step gives out energy. Single points in PySCF, in a triple-zeta basis with diffuse functions (quadruple zeta for CCSD(T)), on ωB97X-D3(BJ) structures, with a shared spin–orbit shift and, unless the value is vertical, zero-point energy. A member may never have been made. Each ion has the lowest form that any start reached. Other isomers weren't searched for, and may lie lower. The check that follows covers only the members that are marked as within it. On 16 measured thresholds of dissociative ionisation (of halomethanes, three hydrides and three carbonyls), ωB97M-V is off by a mean of 0.25 eV (2.1%), which passes the limit of 3% that was set beforehand, as do its trends."], "members": [{"member": "e⁻ + TeH(tBu) → TeH⁺ + tBu + 2 e⁻ (X = H)", "ωB97M-V": 11.01, "PBE0-D3(BJ)": 10.96, "r²SCAN-D4": 10.8, "B2GP-PLYP-D3(BJ)": 10.97, "CCSD(T)": 11.03}, {"member": "e⁻ + Te(tBu)2 → Te(tBu)⁺ + tBu + 2 e⁻ (X = tBu, tert-butyl)", "ωB97M-V": 9.87, "PBE0-D3(BJ)": 9.7, "r²SCAN-D4": 9.52, "B2GP-PLYP-D3(BJ)": 9.83, "CCSD(T)": 9.96}, {"member": "e⁻ + Te(tBu)F → TeF⁺ + tBu + 2 e⁻ (X = F)", "ωB97M-V": 11.28, "PBE0-D3(BJ)": 11.19, "r²SCAN-D4": 10.99, "B2GP-PLYP-D3(BJ)": 11.23, "CCSD(T)": 11.29}, {"member": "e⁻ + Te(tBu)Cl → TeCl⁺ + tBu + 2 e⁻ (X = Cl)", "ωB97M-V": 10.94, "PBE0-D3(BJ)": 10.82, "r²SCAN-D4": 10.6, "B2GP-PLYP-D3(BJ)": 10.91, "CCSD(T)": 10.98}], "agreement": {"margin": 0.05, "all methods": {"on_each_member's_sign": {"agree": 4, "disagree": 0}, "on_each_pair's_order": {"agree": 5, "disagree": 0, "too_close_to_tell": 1}}, "PBE0-D3(BJ) against ωB97M-V": {"on_each_member's_sign": {"agree": 4, "disagree": 0}, "on_each_pair's_order": {"agree": 6, "disagree": 0}, "mean_difference": -0.107, "mean_absolute_difference_as_percent_of_the_mean_size": 1.0, "mean_absolute_difference_in_changes_between_members_as_percent_of_their_mean_size": 9.1}, "r²SCAN-D4 against ωB97M-V": {"on_each_member's_sign": {"agree": 4, "disagree": 0}, "on_each_pair's_order": {"agree": 6, "disagree": 0}, "mean_difference": -0.297, "mean_absolute_difference_as_percent_of_the_mean_size": 2.8, "mean_absolute_difference_in_changes_between_members_as_percent_of_their_mean_size": 10.9}, "B2GP-PLYP-D3(BJ) against ωB97M-V": {"on_each_member's_sign": {"agree": 4, "disagree": 0}, "on_each_pair's_order": {"agree": 6, "disagree": 0}, "mean_difference": -0.04, "mean_absolute_difference_as_percent_of_the_mean_size": 0.4, "mean_absolute_difference_in_changes_between_members_as_percent_of_their_mean_size": 1.4}, "CCSD(T) against ωB97M-V": {"on_each_member's_sign": {"agree": 4, "disagree": 0}, "on_each_pair's_order": {"agree": 5, "disagree": 0, "too_close_to_tell": 1}, "mean_difference": 0.04, "mean_absolute_difference_as_percent_of_the_mean_size": 0.4, "mean_absolute_difference_in_changes_between_members_as_percent_of_their_mean_size": 6.0}}}, {"quantity": "the threshold at 0 K of dissociative attachment, with the electron on what remains, in eV", "methods_and_checks": ["A threshold is the least energy that an electron has to bring for the parts at rest, with no barrier or resonance calculated, and a negative one means that the step gives out energy. Single points in PySCF, in a triple-zeta basis with diffuse functions (quadruple zeta for CCSD(T)), on ωB97X-D3(BJ) structures, with a shared spin–orbit shift and, unless the value is vertical, zero-point energy. A member may never have been made. Each ion has the lowest form that any start reached. Other isomers weren't searched for, and may lie lower. Thresholds of attachment aren't checked against measurements."], "members": [{"member": "e⁻ + TeH(tBu) → TeH⁻ + tBu (X = H)", "ωB97M-V": -0.02, "PBE0-D3(BJ)": -0.09, "r²SCAN-D4": -0.25, "B2GP-PLYP-D3(BJ)": 0.05, "CCSD(T)": 0.03}, {"member": "e⁻ + Te(tBu)2 → Te(tBu)⁻ + tBu (X = tBu, tert-butyl)", "ωB97M-V": 0.13, "PBE0-D3(BJ)": 0.08, "r²SCAN-D4": -0.11, "B2GP-PLYP-D3(BJ)": 0.18, "CCSD(T)": 0.16}, {"member": "e⁻ + Te(tBu)F → TeF⁻ + tBu (X = F)", "ωB97M-V": -0.02, "PBE0-D3(BJ)": -0.06, "r²SCAN-D4": -0.18, "B2GP-PLYP-D3(BJ)": 0.05, "CCSD(T)": 0.04}, {"member": "e⁻ + Te(tBu)Cl → TeCl⁻ + tBu (X = Cl)", "ωB97M-V": -0.25, "PBE0-D3(BJ)": -0.27, "r²SCAN-D4": -0.42, "B2GP-PLYP-D3(BJ)": -0.17, "CCSD(T)": -0.19}], "agreement": {"margin": 0.05, "all methods": {"on_each_member's_sign": {"agree": 1, "disagree": 1, "too_close_to_tell": 2}, "on_each_pair's_order": {"agree": 5, "disagree": 0, "too_close_to_tell": 1}}, "PBE0-D3(BJ) against ωB97M-V": {"on_each_member's_sign": {"agree": 2, "disagree": 0, "too_close_to_tell": 2}, "on_each_pair's_order": {"agree": 5, "disagree": 0, "too_close_to_tell": 1}, "mean_difference": -0.045, "mean_absolute_difference_as_percent_of_the_mean_size": 42.9, "mean_absolute_difference_in_changes_between_members_as_percent_of_their_mean_size": 14.0}, "r²SCAN-D4 against ωB97M-V": {"on_each_member's_sign": {"agree": 1, "disagree": 1, "too_close_to_tell": 2}, "on_each_pair's_order": {"agree": 5, "disagree": 0, "too_close_to_tell": 1}, "mean_difference": -0.2, "mean_absolute_difference_as_percent_of_the_mean_size": 190.5, "mean_absolute_difference_in_changes_between_members_as_percent_of_their_mean_size": 26.3}, "B2GP-PLYP-D3(BJ) against ωB97M-V": {"on_each_member's_sign": {"agree": 2, "disagree": 0, "too_close_to_tell": 2}, "on_each_pair's_order": {"agree": 5, "disagree": 0, "too_close_to_tell": 1}, "mean_difference": 0.0675, "mean_absolute_difference_as_percent_of_the_mean_size": 64.3, "mean_absolute_difference_in_changes_between_members_as_percent_of_their_mean_size": 7.9}, "CCSD(T) against ωB97M-V": {"on_each_member's_sign": {"agree": 2, "disagree": 0, "too_close_to_tell": 2}, "on_each_pair's_order": {"agree": 5, "disagree": 0, "too_close_to_tell": 1}, "mean_difference": 0.05, "mean_absolute_difference_as_percent_of_the_mean_size": 47.6, "mean_absolute_difference_in_changes_between_members_as_percent_of_their_mean_size": 8.8}}}]}